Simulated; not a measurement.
{"material": "amorphous Al₀.₅Si₀.₅O₀.₇N₀.₇ on Si", "family": "amorphous insulators on silicon, germanium and other cubic channels", "design": {"channel": "Si", "host": "Al", "guest": "Si", "share": 0.5, "nitrogen": 0.5}, "what": "one cell of amorphous Al₀.₅Si₀.₅O₀.₇N₀.₇", "formula": "Al26N36O37Si26", "method": "Quenched from the melt with the learned potential PET-MAD, which also gave the vibrations, and relaxed with its cell in r²SCAN (our DFT code). The gap with vibrations is from one snapshot, so its difference from the gap at rest is noisy. A gap is at Γ. It passes over one filled level for every 20 anions, and up to as many empty ones that are spread over fewer than ten atoms. The optical permittivity is from r²SCAN in VASP.", "check_against_measurements": {"summary": "This method failed its check, against internal photoemission from one group on 12 channels and photoemission from seven groups on silicon. Between channels, a change in the insulator's conduction edge over the channel's valence edge was 0.68 eV off (root mean square), where 0.5 was allowed and predicting no change gives 0.70. A change of insulator was 0.69 eV off for electrons, against 0.64, and 0.87 for holes, against 0.92. Without silica, both were about twice as far off as predicting no change. Against internal photoemission, the conduction edges of insulators other than silica lay 0.5 eV too low on silicon, on average, and 0.5 eV too high on germanium. Barriers for holes were 0.7 eV too high on average, and Al₂O₃'s and HfO₂'s on silicon 0.9 to 2.3 eV too high. Nine of the alloy channels weren't compared, SiGe among them. The channel's gap, which the barrier for electrons subtracts, is unchecked, as are the density, the permittivity and the bonds.", "properties": {}}, "caveats": ["By our own rule, a cell is partly crystallised if its cations' strongest Bragg peak is over half a perfect crystal's. Glassy ones have 0.15 to 0.4 of it, and some lie between.", "The hybrid's gaps of these glasses can miss those of real films by about 2 eV either way. Silica's is 9.9 eV against a measured 8.9 (Afanas'ev and Stesmans, 2000)."], "quench_ps": 14.1, "partly_crystallised": false, "density_g_cm3": 2.536, "optical_permittivity_zz": 2.972, "gap_ev": {"r2scan": 3.606, "hse06": 4.49, "dielectric_dependent_pbe0": 5.99, "dielectric_dependent_pbe0_with_vibrations": 5.785}, "cations": {"Al": {"anions_around": 4.077, "median_bond_angstrom": 1.847}, "Si": {"anions_around": 4.0, "median_bond_angstrom": 1.693}}, "largest_force_left_ev_angstrom": 0.036, "structure_from_learned_potential": {"lattice_angstrom": [[11.854, 0.0, 0.0], [0.0, 11.854, 0.0], [0.0, 0.0, 11.854]], "sites_fractional": [["Al", 0.8646, 0.3067, 0.8653], ["N", 0.3425, 0.5865, 0.1587], ["O", 0.9759, 0.4619, 0.5999], ["N", 0.3294, 0.9584, 0.6815], ["Al", 0.6879, 0.9954, 0.271], ["N", 0.1429, 0.0883, 0.5457], ["N", 0.5822, 0.988, 0.6152], ["Al", 0.3076, 0.4706, 0.2397], ["Si", 0.9681, 0.4204, 0.7286], ["Si", 0.6452, 0.1594, 0.8385], ["Si", 0.7414, 0.7437, 0.8264], ["O", 0.2089, 0.6858, 0.725], ["O", 0.329, 0.3975, 0.79], ["Al", 0.1998, 0.0909, 0.9323], ["N", 0.2487, 0.3197, 0.1997], ["Si", 0.3267, 0.8982, 0.014], ["O", 0.6567, 0.0236, 0.829], ["N", 0.6539, 0.1388, 0.2806], ["O", 0.5173, 0.1052, 0.0853], ["O", 0.0706, 0.7372, 0.8813], ["N", 0.942, 0.1064, 0.3182], ["Al", 0.0901, 0.1918, 0.7083], ["N", 0.2795, 0.4883, 0.6016], ["Si", 0.6251, 0.9262, 0.7366], ["N", 0.4297, 0.291, 0.6253], ["Al", 0.4516, 0.9121, 0.5996], ["O", 0.7398, 0.6986, 0.3393], ["N", 0.2085, 0.462, 0.3592], ["Si", 0.5689, 0.192, 0.1813], ["N", 0.756, 0.2113, 0.9122], ["Al", 0.6882, 0.4893, 0.7696], ["Si", 0.8997, 0.0475, 0.1924], ["O", 0.7703, 0.1314, 0.5037], ["Al", 0.6493, 0.1174, 0.5792], ["Al", 0.1245, 0.7422, 0.6099], ["N", 0.0173, 0.9703, 0.1607], ["Si", 0.1139, 0.4932, 0.9375], ["Al", 0.984, 0.6519, 0.7864], ["O", 0.3903, 0.8387, 0.1151], ["N", 0.011, 0.3567, 0.2221], ["Al", 0.716, 0.212, 0.3966], ["Si", 0.1389, 0.3542, 0.2974], ["Al", 0.4407, 0.7057, 0.1531], ["O", 0.4713, 0.6606, 0.9913], ["O", 0.4717, 0.411, 0.4374], ["Al", 0.0069, 0.2727, 0.0785], ["O", 0.0194, 0.5585, 0.0322], ["Al", 0.8099, 0.4727, 0.3599], ["N", 0.8956, 0.5783, 0.4343], ["Si", 0.222, 0.2755, 0.0575], ["O", 0.7341, 0.8406, 0.7282], ["O", 0.5754, 0.4012, 0.8182], ["N", 0.3037, 0.8145, 0.8904], ["N", 0.5051, 0.7069, 0.2992], ["Si", 0.9914, 0.5849, 0.5352], ["O", 0.8775, 0.1698, 0.1138], ["Si", 0.2334, 0.5462, 0.474], ["O", 0.1032, 0.7628, 0.1175], ["Al", 0.3182, 0.192, 0.2784], ["N", 0.0417, 0.5103, 0.8114], ["N", 0.213, 0.9754, 0.0377], ["N", 0.1229, 0.6311, 0.5046], ["Al", 0.5447, 0.6045, 0.6625], ["N", 0.2061, 0.0769, 0.2689], ["Al", 0.013, 0.7082, 0.0187], ["N", 0.1526, 0.0756, 0.7819], ["Si", 0.1442, 0.0402, 0.1432], ["Al", 0.0878, 0.0839, 0.3743], ["N", 0.4025, 0.9924, 0.9248], ["O", 0.9802, 0.684, 0.6427], ["Si", 0.5786, 0.4875, 0.4807], ["O", 0.8212, 0.3227, 0.3695], ["N", 0.7866, 0.9659, 0.1615], ["N", 0.9586, 0.7778, 0.3035], ["O", 0.1993, 0.2789, 0.6299], ["N", 0.2366, 0.5798, 0.9119], ["O", 0.8568, 0.5467, 0.229], ["N", 0.5146, 0.2007, 0.8777], ["O", 0.6553, 0.21, 0.7036], ["N", 0.5067, 0.8419, 0.7697], ["O", 0.6482, 0.7726, 0.1514], ["Si", 0.4492, 0.2802, 0.4835], ["Si", 0.382, 0.9111, 0.8078], ["N", 0.9811, 0.2829, 0.7619], ["Si", 0.209, 0.7161, 0.8625], ["Si", 0.4434, 0.7027, 0.4245], ["Si", 0.3125, 0.362, 0.6571], ["O", 0.6599, 0.2779, 0.1131], ["N", 0.1, 0.2569, 0.4035], ["O", 0.7024, 0.8037, 0.9412], ["Si", 0.2018, 0.2127, 0.501], ["Si", 0.0008, 0.8285, 0.1821], ["O", 0.8989, 0.7811, 0.0772], ["O", 0.4121, 0.4183, 0.0029], ["O", 0.4557, 0.2379, 0.2412], ["O", 0.6312, 0.8898, 0.3471], ["N", 0.3162, 0.2019, 0.9776], ["O", 0.4277, 0.6171, 0.7536], ["N", 0.8791, 0.3572, 0.0222], ["O", 0.8264, 0.431, 0.7776], ["O", 0.5789, 0.2249, 0.4835], ["Al", 0.9511, 0.257, 0.3365], ["Al", 0.4452, 0.3411, 0.8887], ["O", 0.5317, 0.622, 0.5112], ["N", 0.1158, 0.1651, 0.0626], ["Si", 0.4395, 0.1235, 0.9707], ["N", 0.6445, 0.6395, 0.7846], ["Al", 0.2915, 0.5514, 0.7473], ["O", 0.4268, 0.8126, 0.5002], ["Al", 0.5644, 0.3302, 0.6844], ["Al", 0.7569, 0.8379, 0.0759], ["Si", 0.7772, 0.2505, 0.0488], ["Al", 0.5095, 0.7037, 0.8564], ["N", 0.329, 0.2211, 0.4337], ["N", 0.1305, 0.3691, 0.9986], ["O", 0.3311, 0.6289, 0.4239], ["O", 0.668, 0.4791, 0.3841], ["O", 0.1199, 0.883, 0.6328], ["Al", 0.3649, 0.5532, 0.0136], ["N", 0.6166, 0.4651, 0.6199], ["Si", 0.6337, 0.7671, 0.287], ["O", 0.8592, 0.6808, 0.8489], ["Si", 0.8741, 0.6732, 0.3266], ["Al", 0.9365, 0.4691, 0.1291], ["Si", 0.1897, 0.9976, 0.6615]]}, "structure_after_r2scan": {"lattice_angstrom": [[11.725, -0.095, -0.281], [-0.095, 12.007, 0.102], [-0.281, 0.102, 11.764]], "sites_fractional": [["Al", 0.8642, 0.3046, 0.863], ["N", 0.358, 0.5829, 0.163], ["O", 0.9764, 0.459, 0.5966], ["N", 0.3285, 0.9587, 0.6817], ["Al", 0.695, 0.9966, 0.2763], ["N", 0.1439, 0.086, 0.5404], ["N", 0.5835, 0.9885, 0.6195], ["Al", 0.3122, 0.472, 0.2452], ["Si", 0.9694, 0.4185, 0.7267], ["Si", 0.6413, 0.1569, 0.8421], ["Si", 0.7444, 0.7414, 0.83], ["O", 0.2126, 0.685, 0.7241], ["O", 0.3316, 0.3978, 0.7914], ["Al", 0.1991, 0.0922, 0.9312], ["N", 0.2505, 0.3211, 0.2022], ["Si", 0.322, 0.9005, 0.0156], ["O", 0.6554, 0.0226, 0.8396], ["N", 0.6573, 0.1362, 0.2867], ["O", 0.5189, 0.1036, 0.0876], ["O", 0.0728, 0.734, 0.8734], ["N", 0.9389, 0.1024, 0.3177], ["Al", 0.0888, 0.1937, 0.7087], ["N", 0.2806, 0.4908, 0.602], ["Si", 0.6266, 0.9279, 0.7441], ["N", 0.4289, 0.2946, 0.6271], ["Al", 0.4509, 0.9089, 0.6072], ["O", 0.7425, 0.6945, 0.3253], ["N", 0.2077, 0.4634, 0.3581], ["Si", 0.5704, 0.1896, 0.1844], ["N", 0.7559, 0.2104, 0.9128], ["Al", 0.6917, 0.4885, 0.7696], ["Si", 0.8977, 0.046, 0.1886], ["O", 0.7728, 0.1387, 0.5161], ["Al", 0.649, 0.1184, 0.5839], ["Al", 0.1241, 0.7424, 0.6073], ["N", 0.0132, 0.9703, 0.1555], ["Si", 0.1141, 0.4972, 0.94], ["Al", 0.9832, 0.6494, 0.7807], ["O", 0.3866, 0.8372, 0.1173], ["N", 0.0099, 0.3555, 0.2182], ["Al", 0.7165, 0.2142, 0.4032], ["Si", 0.1401, 0.3537, 0.2965], ["Al", 0.4503, 0.7097, 0.1527], ["O", 0.4759, 0.6627, 0.9938], ["O", 0.468, 0.4124, 0.4348], ["Al", 0.0075, 0.2748, 0.0766], ["O", 0.0168, 0.5609, 0.0278], ["Al", 0.8073, 0.469, 0.3528], ["N", 0.896, 0.5738, 0.4258], ["Si", 0.2226, 0.2764, 0.0572], ["O", 0.7396, 0.8469, 0.7416], ["O", 0.5824, 0.4002, 0.8231], ["N", 0.2995, 0.8184, 0.892], ["N", 0.505, 0.7152, 0.3066], ["Si", 0.9912, 0.5818, 0.5318], ["O", 0.8778, 0.1707, 0.1133], ["Si", 0.2314, 0.5492, 0.4721], ["O", 0.0914, 0.7669, 0.0986], ["Al", 0.3181, 0.1917, 0.2796], ["N", 0.041, 0.5112, 0.8096], ["N", 0.2115, 0.9793, 0.0393], ["N", 0.122, 0.6314, 0.5038], ["Al", 0.5428, 0.6009, 0.6642], ["N", 0.2044, 0.0781, 0.2693], ["Al", 0.9916, 0.7106, 0.0008], ["N", 0.1521, 0.075, 0.7779], ["Si", 0.1415, 0.0416, 0.1409], ["Al", 0.0882, 0.0822, 0.3736], ["N", 0.3986, 0.9949, 0.9269], ["O", 0.9755, 0.6802, 0.6362], ["Si", 0.5785, 0.488, 0.4811], ["O", 0.8215, 0.321, 0.3655], ["N", 0.7791, 0.9674, 0.1579], ["N", 0.9638, 0.7705, 0.2924], ["O", 0.1984, 0.2787, 0.6284], ["N", 0.2406, 0.579, 0.9141], ["O", 0.8537, 0.5424, 0.2198], ["N", 0.5121, 0.2006, 0.878], ["O", 0.6521, 0.2078, 0.7075], ["N", 0.5065, 0.844, 0.7741], ["O", 0.6288, 0.7823, 0.1522], ["Si", 0.4486, 0.2831, 0.4858], ["Si", 0.381, 0.9113, 0.8114], ["N", 0.9816, 0.2828, 0.7623], ["Si", 0.2112, 0.7136, 0.8628], ["Si", 0.4427, 0.705, 0.428], ["Si", 0.3131, 0.365, 0.657], ["O", 0.6615, 0.2758, 0.1151], ["N", 0.1, 0.2555, 0.4002], ["O", 0.6855, 0.7849, 0.9424], ["Si", 0.2023, 0.2112, 0.5009], ["Si", 0.9967, 0.8278, 0.1705], ["O", 0.8848, 0.7856, 0.0695], ["O", 0.4236, 0.4189, 0.0049], ["O", 0.4573, 0.2331, 0.2413], ["O", 0.6498, 0.8886, 0.3565], ["N", 0.3157, 0.2038, 0.9796], ["O", 0.4334, 0.6175, 0.7583], ["N", 0.8769, 0.3588, 0.019], ["O", 0.8283, 0.4289, 0.7733], ["O", 0.578, 0.228, 0.486], ["Al", 0.9489, 0.2532, 0.3303], ["Al", 0.4507, 0.3422, 0.8918], ["O", 0.5326, 0.6195, 0.512], ["N", 0.1138, 0.1671, 0.0587], ["Si", 0.4371, 0.1246, 0.9716], ["N", 0.653, 0.6374, 0.7811], ["Al", 0.2947, 0.5521, 0.7496], ["O", 0.4285, 0.8081, 0.5092], ["Al", 0.5666, 0.3295, 0.6895], ["Al", 0.7424, 0.8394, 0.0767], ["Si", 0.7764, 0.2521, 0.0485], ["Al", 0.5231, 0.7074, 0.8629], ["N", 0.3281, 0.2217, 0.4348], ["N", 0.1302, 0.3722, 0.9995], ["O", 0.3283, 0.6321, 0.4222], ["O", 0.6672, 0.4774, 0.3866], ["O", 0.1167, 0.8813, 0.6305], ["Al", 0.3752, 0.5504, 0.0178], ["N", 0.617, 0.464, 0.6225], ["Si", 0.6346, 0.7715, 0.2917], ["O", 0.8695, 0.6882, 0.8617], ["Si", 0.8769, 0.6676, 0.3153], ["Al", 0.9364, 0.4688, 0.1238], ["Si", 0.1872, 0.997, 0.6593]]}, "run_times": ["r²SCAN and HSE06 on the channel's crystal in our DFT code (8 atoms): 26 s on 16 vCPUs (Intel Xeon).", "melt, quench and vibrations of the glass with PET-MAD, 6 runs (125 atoms): 3,149 to 3,242 s each on 4 vCPUs (AMD EPYC).", "r²SCAN relaxation of the glass in our DFT code, 6 runs (125 atoms): 119 to 479 s each on 16 vCPUs (AMD EPYC).", "levels of the glass in our DFT code, once with HSE06 and twice with dielectric-dependent PBE0, 6 runs (125 atoms): 176 to 347 s each on 16 vCPUs (AMD EPYC, Intel Xeon).", "melt and quench of the insulator on the channel with PET-MAD, 10 runs (245 atoms): 767 to 2,510 s each on 16 vCPUs (AMD EPYC, Intel Xeon).", "r²SCAN relaxation of the stack in our DFT code, 10 runs (245 atoms): 85 to 285 s each on 16 vCPUs (AMD EPYC, Intel Xeon)."]}